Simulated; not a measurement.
{"fragment": "SiHCl2", "formula": "SiHCl2", "covered_by": "Cl*, 8 in the cell, or 6.9 a nm²", "face": "NiSi(111)", "about": "Part of a network of reactions for the thermal atomic layer deposition of NiSi on itself. The slab was cut from the crystal at rev-vdW-DF2's lattice (a = 5.156, b = 3.364, c = 5.600 Å), and is 8.2 Å thick, with its lowest 57% of atoms held and Ni and Si outermost. In rev-vdW-DF2 it had the lowest surface energy, by only 1 to 3%, of 39 endings of 9 low-index faces that aren't polar, each in its smallest cell, at chemical potentials midway between those of the film's equilibria with its two neighbouring solids. In rev-vdW-DF2's tests of this slab with Cl, CO and an adatom, a finer k-mesh than the energies' moved an energy of adsorption by up to 0.01 eV (0.8%), a wider cell (where the site was the same) by 0.009 eV (0.7%), and more held layers by 0.03 eV (2.3%), where the percentages are of those energies' mean size.", "method": "Plane-wave PAW DFT in our DFT code. rev-vdW-DF2 made the structures and vibrations, from starts that learned potentials proposed, and r²SCAN+rVV10, optB88-vdW and RPBE are single points on those structures. optB88-vdW is close kin to rev-vdW-DF2, so their agreement shows little. RPBE has no dispersion, so it binds large fragments too weakly, to the slab and to each other. A star marks what is adsorbed. Energies are electronic, with no zero-point energy unless they say so. PET-MAD ran with D3 dispersion. The slab is Ni42Si48, with its lowest 51 atoms held, in a cell of 1.16 nm² by 25 Å, with a dipole correction. Its k-mesh is 2×2 shifted for structures and 3×3 shifted for energies, which are extrapolated from a Gaussian smearing of 0.2 eV. Each energy had a search for lower electronic states. rev-vdW-DF2's also tested for a magnet, and the other methods have spin only where it found one. In a bond or a structure the slab's atoms are marked (s) and the layer's (l), and z is from the slab's highest atom under the layer alone. Atoms count as bonded within 1.22 times the sum of their covalent radii plus 0.1 Å, and hollows of different stacking aren't told apart. Wavenumbers are with the slab held still, so by the reduced mass the stretch of a bond to one of its atoms is too low, by up to about half where that atom is much the lighter. The layer is held still too, so the stretch of a heavy atom's bond to one of its light atoms can be several times too low. The layer's copies are spectators, and whatever the equation names is added to them. Every structure has that same count, which stay whole on the slab but are arranged anew, and its energy is taken against the layer alone, as its own search arranged it, which needn't be the lowest way. What is added can squeeze the spectators into the rest of a small cell, which can cost more than on a wide face at this coverage. Only a metal atom that is added, bare or in a complex, may bond to spectators, and not if one of its ligands is their like. Any other bond to one counts as another species, and so as another step. Whether such a layer would form, or last at a process's temperature, isn't tested here.", "the_layer_alone_in_rev-vdW-DF2": {"copies_by_their_bonds": {"Cl to 1 Si": 6, "Cl to 1 Ni and 1 Si": 2}}, "known_errors": ["Against 9 binding energies of H, O and small molecules on Ru, Rh and Ir, derived from measurements, the mean absolute error was 0.33 eV (29% of the mean size) in rev-vdW-DF2, 0.49 (43%) in r²SCAN+rVV10, 0.33 (29%) in optB88-vdW and 0.29 (25%) in RPBE. In rev-vdW-DF2, all of them were too strong. RPBE's error is mostly that of NH₃ and two alkanes, which it binds too weakly or not at all. In rev-vdW-DF2, 7 differences between them of over 0.2 eV (0.61 on average) were 25% off, and 100% had the right sign. So rev-vdW-DF2 missed our pass mark (0.2 eV and 25%, with differences under 50% off and 85% right in sign). Trends between faces are barely tested. No measured case had a halogen, a precursor or a large ligand, or was on Mo or a compound.", "That check is of clean faces. Among spectators only two values were checked, water's binding among O on Ru and CO's barrier to burning among O on Rh (with 0.44 of a layer, against the measured 0.5), and the mean absolute error was 0.18 eV (20% of the mean size) in rev-vdW-DF2, 0.33 (37%) in r²SCAN+rVV10, 0.18 (21%) in optB88-vdW and 0.27 (30%) in RPBE. These are too few for a pass.", "A lower arrangement may exist. A fragment that is no step's reactant has seldom had such a start.", "Of 161 random states and tops on covered faces, a search twice as long from another seed found one lower by over 0.1 eV for 29 (18%), by 1.12 eV at most, and only a higher one for 25. It found one for 1 of the 2 that had none.", "In 14 random cases with no spin in the narrower cells, VASP's r²SCAN+rVV10 gave the saddles' heights over their two ends within 0.008 eV of this program's on average (1.0% of their mean size), and 0.04 eV at worst."], "search": "The learned potential PET-MAD relaxed 62 starts, and then 32 changes to the lowest. Some were set aside, as a spectator rose out of contact with the slab (10 starts); it broke up (1 start). Another learned potential relaxed the lowest again. DFT relaxed 5 of the proposed structures.", "reaction": "2 HCl(g) + SiH4(g) → SiHCl2* + 2.5 H2(g)", "its_energy_eV": {"covered": {"rev-vdW-DF2": -1.8, "r²SCAN+rVV10": -1.96, "optB88-vdW": -1.82, "RPBE": -0.39, "range": "1.57 eV, 105% of their mean size (0.16 eV without RPBE)", "signs": "agree"}, "clean": {"rev-vdW-DF2": -2.65, "r²SCAN+rVV10": -2.81, "optB88-vdW": -2.76, "RPBE": -1.89}}, "rise_from_the_clean_face_eV": {"rev-vdW-DF2": 0.85, "r²SCAN+rVV10": 0.85, "optB88-vdW": 0.93, "RPBE": 1.51, "range": "0.66 eV, 64% of their mean size (0.08 eV without RPBE)", "signs": "agree"}, "in_rev-vdW-DF2": {"bonded": "Si to 1 Ni and 1 Si; H to 1 Si", "bonded_on_the_clean_face": "Si to 1 Si", "bonds_to_the_slab_Å": {"Si2–Ni(s)": [2.22], "Si2–Si(s)": [2.58], "H3–Si(s)": [1.7]}, "own_bonds_Å": {"Cl1–Si2": 2.06, "Si2–H3": 1.68, "Si2–Cl4": 2.06}, "bader_charge_e": -0.15, "bader_charges_e": {"Cl1": -0.7, "Si2": 1.93, "H3": -0.67, "Cl4": -0.7}, "work_function_eV": {"the_layer_alone": 5.57, "with_it": 5.56}, "wavenumbers_cm-1": "58 89 106 124 127 218 239 526 539 696 1120 1432", "to_the_nearest_spectators_Å": ["H3–Cl(l) 2.58", "Cl4–Cl(l) 3.24", "Si2–Cl(l) 3.39"], "structure_Å": "Cl1 0.00 0.00 3.18; Si2 0.71 1.34 1.79; H3 1.94 0.34 1.25; Cl4 1.83 2.68 2.87; Si(s) 1.46 0.13 -0.37; Ni(s) -0.06 1.81 -0.24; Cl(l) 2.69 -2.06 1.84; Cl(l) 4.55 4.21 1.98; Cl(l) -1.04 4.23 2.11"}, "run_times": ["a search for a fragment's layers with the learned potential PET-MAD (106 atoms): 2,197 s on 16 vCPUs (AMD EPYC).", "anneals by molecular dynamics, and relaxations with a learned potential, and not DFT (98 atoms): 112 s on one shared H100.", "relaxations with a learned potential, and not DFT, 2 runs (98 to 102 atoms): 1 to 2 s each on one shared H100.", "rev-vdW-DF2 relaxation of a slab in our DFT code, 10 runs (98 to 102 atoms): 58 to 191 s each on 16 vCPUs (AMD EPYC, Intel Xeon).", "rev-vdW-DF2 single point on a slab in our DFT code, with a search for lower electronic states, 3 runs (98 to 102 atoms): 60 to 628 s each on 16 vCPUs (AMD EPYC, Intel Xeon).", "a search for a fragment's poses with the learned potential PET-MAD (94 atoms): 469 s on 16 vCPUs (AMD EPYC).", "a search for a fragment's poses among spectators with the learned potential PET-MAD (102 atoms): 425 s on 16 vCPUs (Intel Xeon).", "r²SCAN+rVV10 single point on a slab in our DFT code, with a search for lower electronic states, 2 runs (98 to 102 atoms): 278 to 571 s each on 16 vCPUs (AMD EPYC, Intel Xeon).", "optB88-vdW single point on a slab in our DFT code, with a search for lower electronic states, 2 runs (98 to 102 atoms): 86 to 143 s each on 16 vCPUs (AMD EPYC, Intel Xeon).", "RPBE single point on a slab in our DFT code, with a search for lower electronic states, 2 runs (98 to 102 atoms): 53 to 55 s each on 16 vCPUs (AMD EPYC).", "rev-vdW-DF2 force constants of an adsorbate by finite differences in our DFT code (102 atoms): 345 s on 16 vCPUs (AMD EPYC)."]}